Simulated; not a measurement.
{"formula": "HgCd2PuO6", "space_group": "P1", "property": "relaxed structure and formation energy", "method": {"name": "r²SCAN+U (U = 1 eV on Pu)", "program": "dft", "known_error": "On 18 oxides and halides of Np and Pu in our tests, each left out of the fit of its elements' energies, it missed measured formation enthalpies by 0.04 eV per atom on average, but, partly against estimated enthalpies, it put some halides 0.05 to 0.27 too low."}, "notes": ["A learned potential took the relaxation's first steps, and DFT finished it. No distortion of lower symmetry was looked for, except any that an order of spins or orbitals brings, so the crystal may be unstable against one.", "The values with spin–orbit coupling rest on a further run, with no atom moved and the spins started along c. All the others leave it out.", "The hull is built from a list of measured and predicted phases of these elements, in the same method. Most of those were relaxed by a learned potential and then loosely by DFT, which in a few left the potential's cell as it was.", "The energies of the metals with a U, and of O₂, F₂ and Cl₂, each have a shift that is fitted to measured formation enthalpies.", "The density takes Pu's mass number as 244.", "A label such as Cd1 counts that element's sites, in the structure's order.", "Our list of phases has no other structure of this formula, so none was compared.", "The moments on plutonium are the spins alone, without the orbital moment, which opposes the spin and is usually as large or larger. The real moments on plutonium, and their order, may be quite different, or they may vanish.", "Plutonium has no stable isotope, so this crystal is radioactive.", "The formation energy isn't corrected for spin–orbit coupling.", "In our tests on NpO₂ and PuO₂, the gap in r²SCAN+U was 0.9 to 1.4 eV too narrow (against the measured gaps in McCleskey et al., J. Appl. Phys. 113, 013515, 2013).", "r²SCAN+U can choose the wrong magnetic order, or give one to a crystal that really has none."], "caution": "Some of these results are doubtful; see the notes after them.", "values": {"formation_energy_eV_per_atom": -1.616, "energy_above_hull_meV_per_atom": 105, "band_gap_eV": 1.25, "gap_is_direct": false, "least_direct_gap_eV": 1.34, "density_g_per_cm3": 8.54, "volume_Å3_per_atom": 14.88, "magnetic_order": "ferromagnetic", "kind_of_order_is_decided_in_this_method": true, "net_moment_μB_per_formula_unit": 2.0, "band_gap_with_spin_orbit_eV": 1.19, "dimensions_of_bonding": 3, "is_polar": true, "nearest_neighbours_Å": {"Pu–O": 1.95, "Hg–O": 2.04, "Cd–O": 2.19}, "neighbours": {"Hg": "6 O (2 at 2.04 to 2.07 and 4 at 2.60 to 2.73 Å, the nearest two 164° apart)", "Cd1 and Cd2": "6 O (5 at 2.19 to 2.49 and 1 at 2.85 to 2.87 Å) [CdO₆ octahedron, uneven bonds, angles 62 to 118°]", "Pu": "6 O (4 at 1.95 to 2.02 and 2 at 2.26 to 2.31 Å) [PuO₆ octahedron, uneven bonds, angles 83 to 97°]", "O1": "1 Hg at 2.04 Å, 2 Cd at 2.22 and 2.49 Å and 1 Pu at 2.26 Å", "O2 and O3": "1 Pu at 2.00 to 2.02 Å, 2 Cd at 2.19 to 2.42 Å and 1 Hg at 2.68 to 2.73 Å", "O4 and O5": "1 Pu at 1.95 to 1.99 Å, 2 Cd (1 at 2.19 to 2.24 and 1 at 2.85 to 2.87 Å) and 1 Hg at 2.60 to 2.72 Å", "O6": "1 Hg at 2.07 Å, 2 Cd at 2.22 and 2.41 Å and 1 Pu at 2.31 Å"}, "shortest_distances_of_other_pairs_Å": {"Hg–Cd": 3.2, "Cd–Pu": 3.27, "Cd–Cd": 3.94, "Hg–Pu": 3.96}, "lowest_mixture_of_other_formulas": [{"formula": "HgCdO2", "space_group": "C2/m", "share_of_atoms": 0.4, "formation_energy_eV_per_atom": -0.927, "structure_is_from": "the Materials Project"}, {"formula": "PuO2", "space_group": "Fm-3m", "share_of_atoms": 0.3, "formation_energy_eV_per_atom": -3.613, "structure_is_from": "the Materials Project"}, {"formula": "CdO", "space_group": "Fm-3m", "share_of_atoms": 0.2, "formation_energy_eV_per_atom": -1.331, "structure_is_from": "the Materials Project"}, {"formula": "O2", "share_of_atoms": 0.1}], "energy_above_that_mixture_meV_per_atom": 105}, "structure": {"cell": {"a": 5.553, "b": 5.863, "c": 5.958, "alpha": 94.59, "beta": 114.5, "gamma": 116.81}, "sites": [["Hg", "1a", 0, 0, 0], ["Cd", "1a", 0.3783, 0.1699, 0.6239], ["Cd", "1a", 0.4502, 0.7268, 0.152], ["Pu", "1a", 0.0027, 0.4982, 0.5164], ["O", "1a", 0.1827, 0.8852, 0.813], ["O", "1a", 0.1786, 0.7373, 0.3294], ["O", "1a", 0.4206, 0.5603, 0.762], ["O", "1a", 0.5906, 0.4434, 0.3033], ["O", "1a", 0.8582, 0.2956, 0.7337], ["O", "1a", 0.9028, 0.1039, 0.278]], "relaxed_in": "r²SCAN+U (U = 1 eV on Pu)", "before_relaxation": {"source": "a calculated one from the Alexandria database", "space_group": "P1", "cell": {"a": 5.647, "b": 5.895, "c": 6.05, "alpha": 94.53, "beta": 114.77, "gamma": 116.46}, "sites": [["Hg", "1a", 0, 0, 0], ["Cd", "1a", 0.3847, 0.1666, 0.6293], ["Cd", "1a", 0.459, 0.7283, 0.1589], ["Pu", "1a", 0.0104, 0.4974, 0.5225], ["O", "1a", 0.1852, 0.8788, 0.8159], ["O", "1a", 0.19, 0.7348, 0.3378], ["O", "1a", 0.4259, 0.5595, 0.7667], ["O", "1a", 0.6029, 0.4433, 0.3088], ["O", "1a", 0.8587, 0.2899, 0.7336], ["O", "1a", 0.9111, 0.1067, 0.2863]]}}, "notes_on_the_results": {"notes": ["Through its 6 O, Hg shares a face with 1 Cd, edges with 3 Cd, and corners with 3 Cd and 6 Pu. Through its 6 O, Cd1 shares a face with 1 Hg, edges with 3 Pu, and corners with 3 Hg and 6 Cd (Cd–O–Cd 117 to 132°). Through its 6 O, Cd2 shares a face with 1 Pu, edges with 3 Hg, and corners with 6 Cd (Cd–O–Cd 117 to 132°) and 3 Pu. Through its 6 O, Pu shares a face with 1 Cd, edges with 3 Cd, and corners with 6 Hg and 3 Cd.", "The formation energy is relative to solid Hg, hcp Cd, Pu's fitted energy and O₂'s fitted energy.", "Occupations of the f shells' natural orbitals, out of 1 for each spin, with U = 1 eV on Pu: Pu, majority 0.99, 0.98, 0.56, 0.49, 0.25, 0.20, 0.18 and minority 0.33, 0.30, 0.17, 0.16, 0.14, 0.08, 0.00. These 5f orbitals are found without spin–orbit coupling, which would mix them, so the real states are combinations of them.", "The electrons with a U may settle in several states, and this is the lowest that a search found in this cell.", "The band gap is indirect, from the zone-boundary point k = (0.5, −0.5, 0) to the zone-boundary point k = (0.5, 0, 0). Both edges of the gap belong to the majority spin. The least direct gap within one spin lies at the zone-boundary point k = (0.5, −0.5, 0). Here k is in the reciprocal axes of the conventional cell."]}, "run_times": {"relaxation_and_ground_state": ["The learned potential PET-OMat, first guess at the structure, which DFT may not use (10 atoms): 8 s on 4 vCPUs (AMD EPYC).", "r²SCAN+U single point, 17 runs: from 7 s (10 atoms, 48 k-points, light settings) to 49 s (10 atoms, 4×4×4 k-mesh, spin-polarised) on 4 vCPUs (AMD EPYC), summing to 8.1 min.", "r²SCAN+U single point, 6 runs (spin-polarised): from 38 s (40 atoms, 15 k-points, light settings) to 5.0 min (40 atoms, 84 k-points) on 16 vCPUs, summing to 11 min.", "r²SCAN+U search for the lowest filling of the orbitals, 2 runs (10 atoms, 3×3×3 k-mesh, spin-polarised, light settings): 16 to 20 s each on 4 vCPUs (AMD EPYC).", "r²SCAN+U relaxation (10 atoms, 4×4×4 k-mesh, spin-polarised, 12 steps): 3.5 min on 16 vCPUs (Intel Xeon).", "r²SCAN+U single point with band energies, 3 runs (10 atoms, 336 k-points, spin-polarised): from 69 s (bands at 248 k-points) to 4.4 min (bands at 30 k-points) on 16 vCPUs, summing to 7.3 min.", "r²SCAN+U single point with band energies (10 atoms, 48 k-points, bands at 17 k-points, spin-polarised): 33 s on 4 vCPUs (AMD EPYC).", "r²SCAN+U+SOC single point with band energies (10 atoms, 48 k-points, bands at 17 k-points): 1.7 min on 16 vCPUs (Intel Xeon).", "Together these used 6.9 vCPU-hours."]}}